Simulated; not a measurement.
{"series": "Ions by the loss of F from BH₃₋ₙFₙ, in the gas", "what_changes": "the number of H ligands that F replaces, n", "about": "These values are gathered from the members' own records, and the series may have further members that aren't given here. A pair of members is compared in the methods that have both. The methods disagree on it if two put it in opposite orders, each by more than any stated margin, and it's otherwise too close to tell if one is within that margin. Signs are counted likewise. A percentage is null where the mean size is within the margin. Agreement between methods doesn't show that they're right.", "quantities": [{"quantity": "the threshold at 0 K of dissociative attachment, with the electron on what is lost, in eV", "methods_and_checks": ["A threshold is the least energy that an electron has to bring for the parts at rest, with no barrier or resonance calculated, and a negative one means that the step gives out energy. Single points in PySCF, in a triple-zeta basis with diffuse functions (quadruple zeta for CCSD(T)), on ωB97X-D3(BJ) structures, with a shared spin–orbit shift and, unless the value is vertical, zero-point energy. A member may never have been made. Each ion has the lowest form that any start reached. Other isomers weren't searched for, and may lie lower. Thresholds of attachment aren't checked against measurements."], "members": [{"member": "e⁻ + BH2F → BH2 + F⁻", "ωB97M-V": 3.98, "PBE0-D3(BJ)": 3.89, "r²SCAN-D4": 3.83, "B2GP-PLYP-D3(BJ)": 3.86, "CCSD(T)": 3.92}, {"member": "e⁻ + BHF2 → BHF + F⁻", "ωB97M-V": 4.11, "PBE0-D3(BJ)": 4.01, "r²SCAN-D4": 3.96, "B2GP-PLYP-D3(BJ)": 4.0, "CCSD(T)": 4.07}, {"member": "e⁻ + BF3 → BF2 + F⁻", "ωB97M-V": 4.0, "PBE0-D3(BJ)": 3.89, "r²SCAN-D4": 3.84, "B2GP-PLYP-D3(BJ)": 3.89, "CCSD(T)": 3.98}], "agreement": {"margin": 0.05, "all methods": {"on_each_member's_sign": {"agree": 3, "disagree": 0}, "on_each_pair's_order": {"agree": 2, "disagree": 0, "too_close_to_tell": 1}}, "PBE0-D3(BJ) against ωB97M-V": {"on_each_member's_sign": {"agree": 3, "disagree": 0}, "on_each_pair's_order": {"agree": 2, "disagree": 0, "too_close_to_tell": 1}, "mean_difference": -0.1, "mean_absolute_difference_as_percent_of_the_mean_size": 2.5, "mean_absolute_difference_in_changes_between_members_as_percent_of_their_mean_size": 15.4}, "r²SCAN-D4 against ωB97M-V": {"on_each_member's_sign": {"agree": 3, "disagree": 0}, "on_each_pair's_order": {"agree": 2, "disagree": 0, "too_close_to_tell": 1}, "mean_difference": -0.153, "mean_absolute_difference_as_percent_of_the_mean_size": 3.8, "mean_absolute_difference_in_changes_between_members_as_percent_of_their_mean_size": 7.7}, "B2GP-PLYP-D3(BJ) against ωB97M-V": {"on_each_member's_sign": {"agree": 3, "disagree": 0}, "on_each_pair's_order": {"agree": 2, "disagree": 0, "too_close_to_tell": 1}, "mean_difference": -0.113, "mean_absolute_difference_as_percent_of_the_mean_size": 2.8, "mean_absolute_difference_in_changes_between_members_as_percent_of_their_mean_size": 7.7}, "CCSD(T) against ωB97M-V": {"on_each_member's_sign": {"agree": 3, "disagree": 0}, "on_each_pair's_order": {"agree": 2, "disagree": 0, "too_close_to_tell": 1}, "mean_difference": -0.04, "mean_absolute_difference_as_percent_of_the_mean_size": 1.0, "mean_absolute_difference_in_changes_between_members_as_percent_of_their_mean_size": 30.8}}}, {"quantity": "the threshold at 0 K of dissociative ionisation, in eV", "methods_and_checks": ["A threshold is the least energy that an electron has to bring for the parts at rest, with no barrier or resonance calculated, and a negative one means that the step gives out energy. Single points in PySCF, in a triple-zeta basis with diffuse functions (quadruple zeta for CCSD(T)), on ωB97X-D3(BJ) structures, with a shared spin–orbit shift and, unless the value is vertical, zero-point energy. A member may never have been made. Each ion has the lowest form that any start reached. Other isomers weren't searched for, and may lie lower. The check that follows covers only the members that are marked as within it. On 16 measured thresholds of dissociative ionisation (of halomethanes, three hydrides and three carbonyls), ωB97M-V is off by a mean of 0.25 eV (2.1%), which passes the limit of 3% that was set beforehand, as do its trends."], "members": [{"member": "e⁻ + BH2F → BH2⁺ + F + 2 e⁻", "ωB97M-V": 15.47, "PBE0-D3(BJ)": 15.54, "r²SCAN-D4": 15.66, "B2GP-PLYP-D3(BJ)": 15.42, "CCSD(T)": 15.48}, {"member": "e⁻ + BHF2 → BHF⁺ + F + 2 e⁻", "ωB97M-V": 15.27, "PBE0-D3(BJ)": 15.33, "r²SCAN-D4": 15.41, "B2GP-PLYP-D3(BJ)": 15.28, "CCSD(T)": 15.32}], "agreement": {"margin": 0.05, "all methods": {"on_each_member's_sign": {"agree": 2, "disagree": 0}, "on_each_pair's_order": {"agree": 1, "disagree": 0}}, "PBE0-D3(BJ) against ωB97M-V": {"on_each_member's_sign": {"agree": 2, "disagree": 0}, "on_each_pair's_order": {"agree": 1, "disagree": 0}, "mean_difference": 0.065, "mean_absolute_difference_as_percent_of_the_mean_size": 0.4, "mean_absolute_difference_in_changes_between_members_as_percent_of_their_mean_size": 5.0}, "r²SCAN-D4 against ωB97M-V": {"on_each_member's_sign": {"agree": 2, "disagree": 0}, "on_each_pair's_order": {"agree": 1, "disagree": 0}, "mean_difference": 0.165, "mean_absolute_difference_as_percent_of_the_mean_size": 1.1, "mean_absolute_difference_in_changes_between_members_as_percent_of_their_mean_size": 25.0}, "B2GP-PLYP-D3(BJ) against ωB97M-V": {"on_each_member's_sign": {"agree": 2, "disagree": 0}, "on_each_pair's_order": {"agree": 1, "disagree": 0}, "mean_difference": -0.02, "mean_absolute_difference_as_percent_of_the_mean_size": 0.2, "mean_absolute_difference_in_changes_between_members_as_percent_of_their_mean_size": 30.0}, "CCSD(T) against ωB97M-V": {"on_each_member's_sign": {"agree": 2, "disagree": 0}, "on_each_pair's_order": {"agree": 1, "disagree": 0}, "mean_difference": 0.03, "mean_absolute_difference_as_percent_of_the_mean_size": 0.2, "mean_absolute_difference_in_changes_between_members_as_percent_of_their_mean_size": 20.0}}}, {"quantity": "the threshold at 0 K of dissociative attachment, with the electron on what remains, in eV", "methods_and_checks": ["A threshold is the least energy that an electron has to bring for the parts at rest, with no barrier or resonance calculated, and a negative one means that the step gives out energy. Single points in PySCF, in a triple-zeta basis with diffuse functions (quadruple zeta for CCSD(T)), on ωB97X-D3(BJ) structures, with a shared spin–orbit shift and, unless the value is vertical, zero-point energy. A member may never have been made. Each ion has the lowest form that any start reached. Other isomers weren't searched for, and may lie lower. Thresholds of attachment aren't checked against measurements."], "members": [{"member": "e⁻ + BH2F → BH2⁻ + F", "note": "The singlet of BH2⁻ lies too close to its triplet to be sure of its spin.", "ωB97M-V": 7.04, "PBE0-D3(BJ)": 6.71, "r²SCAN-D4": 6.63, "B2GP-PLYP-D3(BJ)": 7.07, "CCSD(T)": 7.01}, {"member": "e⁻ + BHF2 → BHF⁻ + F", "ωB97M-V": 7.06, "PBE0-D3(BJ)": 7.05, "r²SCAN-D4": 7.13, "B2GP-PLYP-D3(BJ)": 7.18, "CCSD(T)": 7.08}], "agreement": {"margin": 0.05, "all methods": {"on_each_member's_sign": {"agree": 2, "disagree": 0}, "on_each_pair's_order": {"agree": 0, "disagree": 0, "too_close_to_tell": 1}}, "PBE0-D3(BJ) against ωB97M-V": {"on_each_member's_sign": {"agree": 2, "disagree": 0}, "on_each_pair's_order": {"agree": 0, "disagree": 0, "too_close_to_tell": 1}, "mean_difference": -0.17, "mean_absolute_difference_as_percent_of_the_mean_size": 2.4, "mean_absolute_difference_in_changes_between_members_as_percent_of_their_mean_size": null}, "r²SCAN-D4 against ωB97M-V": {"on_each_member's_sign": {"agree": 2, "disagree": 0}, "on_each_pair's_order": {"agree": 0, "disagree": 0, "too_close_to_tell": 1}, "mean_difference": -0.17, "mean_absolute_difference_as_percent_of_the_mean_size": 3.4, "mean_absolute_difference_in_changes_between_members_as_percent_of_their_mean_size": null}, "B2GP-PLYP-D3(BJ) against ωB97M-V": {"on_each_member's_sign": {"agree": 2, "disagree": 0}, "on_each_pair's_order": {"agree": 0, "disagree": 0, "too_close_to_tell": 1}, "mean_difference": 0.075, "mean_absolute_difference_as_percent_of_the_mean_size": 1.1, "mean_absolute_difference_in_changes_between_members_as_percent_of_their_mean_size": null}, "CCSD(T) against ωB97M-V": {"on_each_member's_sign": {"agree": 2, "disagree": 0}, "on_each_pair's_order": {"agree": 0, "disagree": 0, "too_close_to_tell": 1}, "mean_difference": -0.005, "mean_absolute_difference_as_percent_of_the_mean_size": 0.4, "mean_absolute_difference_in_changes_between_members_as_percent_of_their_mean_size": null}}}]}